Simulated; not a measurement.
{"formula": "RhPd2Bi4", "space_group": "C2/m", "property": "electric field gradients and quadrupole couplings", "method": {"name": "r²SCAN", "program": "our DFT code", "known_error": "In our tests on 74 crystals, 83 quadrupole couplings of various elements lay typically 10% from the measured ones, and within 25% four times in five, though small ones can be far off."}, "notes": ["The gradients are for atoms at rest. Vzz is the tensor's principal value of largest size. A coupling is the size of eQVzz/h, for the isotope's tabulated quadrupole moment Q (Stone, IAEA, INDC(NDS)-0833, 2021, and for Bi arXiv:2503.19488). A site's number counts its element's sites in the structure's order. The gradients are calculated with harder PAW data than usual, which can change the gradients at elements other than Bi by about a tenth.", "Spin–orbit coupling is left out, which can move the gradients at and beside Bi. In our tests it moved some heavy elements' by next to nothing, and Bi's in Bi₂Se₃ by over half.", "The gradient at Pd is what is left of large parts that cancel. In our repeats of gradients over 0.3 × 10²¹ V/m² that passed our other checks, our DFT code's and VASP's sizes differed by over a quarter at 3 of 36 sites of Pd and 12 of 55 of Pt."], "caution": "Some of these results are doubtful; see the notes after them.", "structure": {"cell": {"a": 13.301, "b": 4.155, "c": 7.041, "beta": 120.41}, "sites": [["Rh", "2a", 0, 0, 0], ["Pd", "4i", 0.2556, 0, 0.2726], ["Bi", "4i", 0.113, 0, 0.4559], ["Bi", "4i", 0.3748, 0, 0.0365]], "relaxed_in": "r²SCAN", "starting_structure": "a calculated one from the Alexandria database"}, "values": {"sites": {"Rh": {"Vzz_1e21_V_per_m2": 1.7, "asymmetry": 0.75}, "Pd": {"Vzz_1e21_V_per_m2": -3.73, "asymmetry": 0.32, "isotope": "105Pd", "quadrupole_coupling_size_MHz": 59.5, "highest_NQR_line_MHz": 17.5}, "Bi1": {"Vzz_1e21_V_per_m2": -21.4, "asymmetry": 0.52, "Vzz_axis": "towards a neighbouring Rh", "isotope": "209Bi", "quadrupole_coupling_size_MHz": 218, "highest_NQR_line_MHz": 35.5}, "Bi2": {"Vzz_1e21_V_per_m2": 42.0, "asymmetry": 0.09, "Vzz_axis": "at 81° to its shortest bond (to Rh)", "isotope": "209Bi", "quadrupole_coupling_size_MHz": 428, "highest_NQR_line_MHz": 71.3}}}, "ground_state": {"method": "r²SCAN", "program": "our DFT code", "energy_above_hull_meV_per_atom": 35, "magnetic_order": "none"}, "notes_on_the_results": {"notes": ["By Löwdin's projections, Bi1's p orbital along the axis of Vzz holds 1.10 electrons, and the two across it 1.04 each on average; Bi2's p orbital along the axis of Vzz holds 0.94 electrons, and the two across it 1.08 each on average. These counts move charge from anions to cations, so they compare only between sites with like neighbours, and to about 0.03 electron. In our tests an imbalance of under 0.2 electron followed the gradient poorly.", "At Rh and Pd, a coarser mesh of k-points may change the gradient by up to a quarter, or by 0.04 × 10²¹ V/m² where it is small."]}, "run_times": {"this_property": ["Our DFT code, r²SCAN single point with electric field gradients, 2 runs (7 atoms, 800 eV cutoff): 43 s (1,125 k-points) and 76 s (2,400 k-points) on 16 vCPUs (AMD EPYC).", "Our DFT code, r²SCAN single point (7 atoms, 560 k-points): 15 s on 16 vCPUs (AMD EPYC).", "Together these used 36 vCPU-minutes."]}}